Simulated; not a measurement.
{"material": "amorphous B₁O₁.₀₉N₀.₂₇ on monolayer MoSe₂", "family": "amorphous insulators on monolayer channels", "design": {"channel": "MoSe2", "host": "B", "guest": null, "share": 0.4, "nitrogen": 0.2}, "what": "one periodic stack of amorphous B₁O₁.₀₉N₀.₂₇ and monolayer MoSe₂, with two interfaces", "formula": "Mo12B67H8N19O76Se24", "method": "A stack is periodic, with one perfect trigonal prismatic sheet of 12 formula units between the two faces of a film of the insulator. The film was melted and quenched alone by the learned potential PET-MAD, with every mass set to 25 u, and four hydrogens on each face, which extra anions balance (two H₂O in an oxide). Restraints kept it within 21 Å, the anions apart, and each hydrogen on an anion near its face. That potential, with D3's dispersion, laid the sheet on the film and set the stack's height. Then r²SCAN+rVV10 relaxed its atoms for up to about eight steps at Γ, and r²SCAN at one other k-point lined up the sheet and the film's middle by the potentials at their atoms. The insulator's edges are medians over 6 cells of the glass alone, which PET-MAD quenched and r²SCAN relaxed. They are from PBE0 with 1/ε∞ of exact exchange, in one snapshot of PET-MAD's zero-point and 300 K vibrations. The sheet is cut from the 2H crystal, as r²SCAN+rVV10 relaxes that. Its edges are the free sheet's in HSE06, each moved as spin–orbit coupling moves r²SCAN's. The code is our DFT code, but for the crystal, the spin–orbit shifts and the glass's ε∞, which are VASP's.", "check_against_measurements": {"summary": "This method failed its check, against 20 barriers for holes by photoemission on MoS₂ and WS₂ of one or more layers. A change of insulator was 1.31 eV off (root mean square), where 0.5 was allowed and predicting no change gives 1.28. The values were 1.0 eV off, and the worst, one each of TiO₂ and ZnO, 2.5 eV. Three changes of channel on silica were 0.95 eV off, against 0.57. Six conduction edges by internal photoemission were from 0.4 eV too low to 1.4 eV too high. These figures are from before hydrogen was tethered to the anions in the melt. The channel's gap, which the barrier for electrons subtracts, is unchecked, as are the density, the permittivity and the bonds.", "properties": {}}, "caveats": ["The barriers rest on the dipoles of the film's faces, which the potential and the assumed amount of hydrogen set, and the standard errors leave that out. The potential feels no long-range field, and nothing keeps a film unpolarised. So a stack's barriers are for the film's middle, between faces whose own can differ by 2 eV. An insulator that is grown on a sheet may meet it quite differently, and its screening of the sheet's gap isn't included.", "A stack has a gap if r²SCAN gives it over 0.3 eV at its one k-point. The others are averaged in, and the mean is unsound if they are the majority.", "By our own rule, a cell is partly crystallised if its cations' strongest Bragg peak is over half a perfect crystal's. Glassy ones have 0.15 to 0.4 of it, and some lie between.", "The hybrid's gaps of these glasses can miss those of real films by about 2 eV either way. Silica's is 9.9 eV against a measured 8.9 (Afanas'ev and Stesmans, 2000).", "The quick quench leaves defects in some films, such as molecules of water, or silicon with under four anions."], "this_stack": {"electron_barrier_ev": 2.41, "hole_barrier_ev": 4.159, "r2scan_gap_at_one_k_point_ev": 2.005}, "mean_of_all_stacks": {"electron_barrier_ev": 2.953, "hole_barrier_ev": 3.617, "percent_with_a_gap": 81.25}, "partly_crystallised": false, "strongest_bragg_peak_of_the_cations": 0.168, "closest_pair_across_without_hydrogen": {"atoms": "Se–B", "angstrom": 3.27}, "hydrogens_on_no_anion": 0, "oxygens_with_two_or_more_hydrogens": 2, "quench_ps": 14.7, "structure_from_learned_potential": {"lattice_angstrom": [[11.46, 0.0, 0.0], [-5.73, 9.924, 0.0], [0.0, 0.0, 28.277]], "sites_fractional": [["Mo", 0.1511, 0.6657, 0.0519], ["Se", 0.8176, 0.3323, 0.9926], ["Se", 0.8184, 0.3335, 0.1099], ["Mo", 0.3167, 0.9982, 0.0524], ["Se", 0.9852, 0.6659, 0.9927], ["Se", 0.9837, 0.6651, 0.1091], ["Mo", 0.1505, 0.1652, 0.0522], ["Se", 0.8177, 0.8316, 0.9928], ["Se", 0.8186, 0.8337, 0.1089], ["Mo", 0.3164, 0.4988, 0.0527], ["Se", 0.9856, 0.1664, 0.9927], ["Se", 0.9825, 0.1656, 0.1096], ["Mo", 0.4837, 0.8321, 0.0519], ["Se", 0.1522, 0.5, 0.9933], ["Se", 0.1491, 0.4985, 0.1106], ["Mo", 0.4845, 0.3327, 0.0524], ["Se", 0.152, 0.9999, 0.9934], ["Se", 0.1501, 0.9984, 0.1108], ["Mo", 0.6508, 0.6651, 0.0514], ["Se", 0.3174, 0.3333, 0.9944], ["Se", 0.3169, 0.3316, 0.111], ["Mo", 0.8178, 0.9996, 0.0507], ["Se", 0.4824, 0.6643, 0.9939], ["Se", 0.4846, 0.6656, 0.1102], ["Mo", 0.6516, 0.1668, 0.0515], ["Se", 0.3176, 0.8328, 0.9937], ["Se", 0.3176, 0.8319, 0.1108], ["Mo", 0.8179, 0.499, 0.0511], ["Se", 0.4828, 0.1651, 0.9939], ["Se", 0.4849, 0.1658, 0.1106], ["Mo", 0.9854, 0.8326, 0.0514], ["Se", 0.65, 0.4984, 0.993], ["Se", 0.6526, 0.5, 0.1103], ["Mo", 0.9844, 0.3332, 0.0513], ["Se", 0.6498, 0.9987, 0.9928], ["Se", 0.6522, 0.0005, 0.1094], ["O", 0.5503, 0.6511, 0.7881], ["O", 0.7445, 0.6606, 0.7538], ["O", 0.7371, 0.5728, 0.6783], ["O", 0.6029, 0.0969, 0.85], ["O", 0.1504, 0.2387, 0.5357], ["B", 0.3076, 0.5536, 0.454], ["B", 0.2422, 0.4932, 0.7202], ["B", 0.5803, 0.8233, 0.3506], ["O", 0.3107, 0.5289, 0.3211], ["O", 0.5076, 0.1452, 0.4489], ["O", 0.4985, 0.6145, 0.5806], ["B", 0.1012, 0.959, 0.8428], ["B", 0.4936, 0.4263, 0.2859], ["O", 0.6334, 0.1397, 0.713], ["B", 0.7889, 0.7348, 0.2149], ["B", 0.4469, 0.0693, 0.3235], ["B", 0.2149, 0.3397, 0.4068], ["B", 0.1586, 0.1984, 0.7995], ["O", 0.1692, 0.9212, 0.8739], ["O", 0.2562, 0.3155, 0.8234], ["O", 0.7484, 0.7216, 0.8331], ["B", 0.5404, 0.1273, 0.4046], ["O", 0.9933, 0.0052, 0.5244], ["O", 0.3661, 0.1802, 0.6506], ["O", 0.3547, 0.5764, 0.7454], ["N", 0.9643, 0.776, 0.5146], ["O", 0.0914, 0.193, 0.2177], ["O", 0.0663, 0.1489, 0.6714], ["B", 0.8768, 0.7396, 0.8318], ["N", 0.329, 0.4471, 0.4327], ["O", 0.3289, 0.849, 0.8758], ["O", 0.3816, 0.3168, 0.2638], ["B", 0.5942, 0.7422, 0.5928], ["O", 0.5475, 0.5862, 0.7073], ["B", 0.0464, 0.302, 0.7628], ["B", 0.5218, 0.9793, 0.5248], ["O", 0.2587, 0.4999, 0.5924], ["N", 0.1594, 0.098, 0.831], ["B", 0.2717, 0.0951, 0.6189], ["B", 0.6798, 0.6789, 0.7919], ["N", 0.8874, 0.9348, 0.3973], ["O", 0.1944, 0.9625, 0.6322], ["O", 0.4774, 0.9719, 0.3127], ["O", 0.0835, 0.2977, 0.4213], ["B", 0.1865, 0.4633, 0.6333], ["N", 0.5513, 0.4443, 0.4554], ["B", 0.843, 0.8593, 0.6144], ["O", 0.2548, 0.1409, 0.5765], ["O", 0.0248, 0.1021, 0.3383], ["B", 0.141, 0.5871, 0.2334], ["B", 0.0412, 0.2347, 0.253], ["N", 0.093, 0.2042, 0.7564], ["O", 0.5401, 0.8401, 0.2108], ["B", 0.2147, 0.4542, 0.2865], ["B", 0.1261, 0.2323, 0.3329], ["O", 0.8625, 0.2765, 0.6754], ["B", 0.2626, 0.2593, 0.5602], ["O", 0.4212, 0.6754, 0.4628], ["O", 0.6616, 0.1348, 0.3957], ["B", 0.9688, 0.0754, 0.639], ["N", 0.969, 0.8749, 0.595], ["O", 0.9802, 0.8665, 0.8243], ["O", 0.6137, 0.8758, 0.3048], ["O", 0.7753, 0.4013, 0.2271], ["B", 0.0536, 0.5171, 0.4822], ["O", 0.8049, 0.3191, 0.8501], ["O", 0.4533, 0.1123, 0.3686], ["N", 0.7014, 0.3512, 0.6993], ["B", 0.7458, 0.2537, 0.6951], ["B", 0.9064, 0.3595, 0.8185], ["B", 0.5877, 0.9772, 0.2925], ["B", 0.282, 0.7892, 0.6685], ["B", 0.3471, 0.1646, 0.6986], ["O", 0.6319, 0.8077, 0.9062], ["B", 0.2911, 0.8266, 0.5367], ["O", 0.5728, 0.8482, 0.5968], ["B", 0.7891, 0.0895, 0.246], ["O", 0.1655, 0.7977, 0.551], ["B", 0.9944, 0.6076, 0.8362], ["B", 0.6246, 0.9961, 0.832], ["B", 0.9155, 0.0442, 0.3683], ["B", 0.1963, 0.8186, 0.8714], ["O", 0.3004, 0.7769, 0.4934], ["B", 0.5871, 0.1987, 0.4888], ["O", 0.8869, 0.6265, 0.8349], ["O", 0.7233, 0.7643, 0.5966], ["O", 0.7833, 0.7554, 0.4621], ["B", 0.091, 0.536, 0.7712], ["N", 0.8921, 0.7202, 0.2163], ["B", 0.676, 0.6059, 0.7125], ["B", 0.3862, 0.8643, 0.8323], ["B", 0.6563, 0.4446, 0.4807], ["O", 0.1057, 0.6865, 0.8625], ["O", 0.6803, 0.7425, 0.2154], ["B", 0.9797, 0.8892, 0.5438], ["B", 0.6644, 0.8566, 0.2171], ["N", 0.4172, 0.91, 0.5618], ["O", 0.5214, 0.5505, 0.2973], ["B", 0.4573, 0.8572, 0.601], ["B", 0.3767, 0.5013, 0.5813], ["O", 0.0067, 0.76, 0.6587], ["O", 0.676, 0.0835, 0.2655], ["B", 0.039, 0.1207, 0.5516], ["N", 0.1283, 0.3104, 0.2932], ["B", 0.052, 0.7226, 0.5229], ["O", 0.4021, 0.1194, 0.2878], ["O", 0.8315, 0.0995, 0.3675], ["N", 0.0798, 0.6544, 0.2199], ["O", 0.7723, 0.5598, 0.4946], ["O", 0.5116, 0.6888, 0.3572], ["O", 0.3028, 0.8561, 0.7107], ["B", 0.4449, 0.5892, 0.3243], ["O", 0.6558, 0.3315, 0.4975], ["B", 0.2642, 0.2208, 0.8527], ["B", 0.2607, 0.7965, 0.7537], ["O", 0.5086, 0.8736, 0.8269], ["B", 0.4461, 0.2503, 0.2825], ["O", 0.5665, 0.3622, 0.2986], ["B", 0.0663, 0.3841, 0.4488], ["B", 0.8459, 0.1294, 0.8065], ["O", 0.2305, 0.2867, 0.3664], ["O", 0.6094, 0.2845, 0.886], ["B", 0.0611, 0.8671, 0.6277], ["N", 0.1721, 0.5174, 0.4624], ["B", 0.8377, 0.8488, 0.43], ["B", 0.6729, 0.2303, 0.8615], ["N", 0.1975, 0.5214, 0.248], ["O", 0.3476, 0.2422, 0.8892], ["N", 0.9342, 0.2619, 0.7949], ["B", 0.0307, 0.6551, 0.6606], ["O", 0.5379, 0.902, 0.4909], ["O", 0.1588, 0.6664, 0.7564], ["O", 0.7781, 0.9783, 0.2228], ["O", 0.2252, 0.1239, 0.7194], ["O", 0.0538, 0.4227, 0.6323], ["O", 0.371, 0.3827, 0.5684], ["B", 0.4209, 0.784, 0.4814], ["B", 0.4848, 0.6053, 0.7459], ["N", 0.9211, 0.5172, 0.6665], ["N", 0.1142, 0.4381, 0.7463], ["B", 0.7845, 0.4845, 0.6817], ["B", 0.8374, 0.6931, 0.4899], ["B", 0.949, 0.4072, 0.6589], ["O", 0.985, 0.1268, 0.5939], ["O", 0.3928, 0.819, 0.6428], ["N", 0.7517, 0.0133, 0.819], ["O", 0.316, 0.8695, 0.7936], ["O", 0.9085, 0.2045, 0.2512], ["B", 0.9835, 0.6808, 0.2174], ["B", 0.5809, 0.2285, 0.7145], ["B", 0.7042, 0.0469, 0.3846], ["O", 0.1611, 0.6816, 0.6552], ["O", 0.4554, 0.1976, 0.7272], ["B", 0.1245, 0.1555, 0.7144], ["O", 0.8586, 0.9511, 0.6493], ["N", 0.9939, 0.4987, 0.8086], ["O", 0.0254, 0.602, 0.5044], ["O", 0.6155, 0.9093, 0.3879], ["O", 0.9555, 0.3836, 0.4687], ["O", 0.59, 0.1152, 0.5229], ["B", 0.448, 0.4479, 0.4425], ["O", 0.2544, 0.4676, 0.6742], ["H", 0.4682, 0.7473, 0.2104], ["H", 0.7183, 0.3834, 0.2544], ["H", 0.1855, 0.2233, 0.2236], ["H", 0.8269, 0.3581, 0.2341], ["H", 0.5518, 0.7926, 0.8899], ["H", 0.6847, 0.7978, 0.8815], ["H", 0.5163, 0.2188, 0.892], ["H", 0.4082, 0.3369, 0.8949]]}, "structure_after_r2scan": {"lattice_angstrom": [[11.46, 0.0, 0.0], [-5.73, 9.924, 0.0], [0.0, 0.0, 28.277]], "sites_fractional": [["Mo", 0.0814, 0.6113, 0.0473], ["Se", 0.7485, 0.2777, 0.9885], ["Se", 0.7473, 0.2777, 0.1061], ["Mo", 0.2479, 0.9453, 0.0471], ["Se", 0.9146, 0.6115, 0.9884], ["Se", 0.9144, 0.6101, 0.1058], ["Mo", 0.0805, 0.1109, 0.0479], ["Se", 0.7488, 0.7789, 0.9892], ["Se", 0.7489, 0.7791, 0.1059], ["Mo", 0.2469, 0.4443, 0.0477], ["Se", 0.9146, 0.1114, 0.9887], ["Se", 0.9142, 0.1119, 0.1067], ["Mo", 0.4147, 0.7787, 0.0474], ["Se", 0.0812, 0.4445, 0.9885], ["Se", 0.0806, 0.4446, 0.1064], ["Mo", 0.4145, 0.2785, 0.0473], ["Se", 0.0806, 0.945, 0.9886], ["Se", 0.0818, 0.9447, 0.1066], ["Mo", 0.5809, 0.6118, 0.0477], ["Se", 0.2463, 0.2773, 0.989], ["Se", 0.248, 0.2781, 0.1064], ["Mo", 0.7478, 0.9457, 0.0475], ["Se", 0.4137, 0.6108, 0.989], ["Se", 0.4133, 0.6113, 0.1062], ["Mo", 0.5812, 0.1111, 0.0471], ["Se", 0.2478, 0.7783, 0.9886], ["Se", 0.248, 0.7789, 0.106], ["Mo", 0.7476, 0.4445, 0.0471], ["Se", 0.4148, 0.112, 0.9882], ["Se", 0.4148, 0.1117, 0.1059], ["Mo", 0.9155, 0.7782, 0.0476], ["Se", 0.5812, 0.4465, 0.9889], ["Se", 0.5813, 0.4448, 0.1062], ["Mo", 0.9146, 0.2781, 0.0475], ["Se", 0.5812, 0.944, 0.9881], ["Se", 0.5809, 0.9454, 0.1062], ["O", 0.6043, 0.7411, 0.7754], ["O", 0.7768, 0.706, 0.7439], ["O", 0.7384, 0.5729, 0.6764], ["O", 0.6474, 0.1618, 0.8597], ["O", 0.1551, 0.2407, 0.537], ["B", 0.2745, 0.5416, 0.4556], ["B", 0.2769, 0.5458, 0.7212], ["B", 0.557, 0.8139, 0.3493], ["O", 0.3082, 0.476, 0.3259], ["O", 0.4972, 0.1542, 0.4367], ["O", 0.505, 0.6188, 0.5831], ["B", 0.1674, 0.0386, 0.8389], ["B", 0.5331, 0.4568, 0.2882], ["O", 0.6493, 0.1522, 0.7208], ["B", 0.8423, 0.6887, 0.2247], ["B", 0.4837, 0.0899, 0.3089], ["B", 0.1813, 0.3166, 0.4144], ["B", 0.2088, 0.269, 0.7974], ["O", 0.2405, 0.9943, 0.864], ["O", 0.3032, 0.3936, 0.8175], ["O", 0.8086, 0.816, 0.817], ["B", 0.5418, 0.1355, 0.3945], ["O", 0.9924, 0.0067, 0.5282], ["O", 0.3716, 0.1875, 0.6522], ["O", 0.3945, 0.6482, 0.7393], ["N", 0.9451, 0.7682, 0.5212], ["O", 0.1105, 0.1517, 0.2172], ["O", 0.0709, 0.1667, 0.6754], ["B", 0.9334, 0.8264, 0.8209], ["N", 0.2961, 0.434, 0.4367], ["O", 0.3613, 0.8797, 0.8698], ["O", 0.4335, 0.3541, 0.2595], ["B", 0.595, 0.7514, 0.5922], ["O", 0.5703, 0.6239, 0.7021], ["B", 0.0841, 0.3613, 0.7654], ["B", 0.4956, 0.9777, 0.5167], ["O", 0.2649, 0.499, 0.596], ["N", 0.2241, 0.1798, 0.8301], ["B", 0.278, 0.101, 0.6208], ["B", 0.7298, 0.7551, 0.7791], ["N", 0.8431, 0.9028, 0.4021], ["O", 0.2006, 0.9681, 0.6341], ["O", 0.5008, 0.9834, 0.2999], ["O", 0.0509, 0.2782, 0.4292], ["B", 0.2013, 0.4758, 0.6386], ["N", 0.5349, 0.4565, 0.4524], ["B", 0.8468, 0.873, 0.6186], ["O", 0.2603, 0.1452, 0.5782], ["O", 0.0066, 0.0599, 0.3459], ["B", 0.1858, 0.5415, 0.2316], ["B", 0.0566, 0.1827, 0.2543], ["N", 0.1289, 0.2619, 0.7565], ["O", 0.5723, 0.7615, 0.2082], ["B", 0.2281, 0.399, 0.2881], ["B", 0.1116, 0.1886, 0.3403], ["O", 0.883, 0.2931, 0.6861], ["B", 0.2681, 0.2629, 0.5611], ["O", 0.3874, 0.6662, 0.4615], ["O", 0.6632, 0.1394, 0.392], ["B", 0.9765, 0.0901, 0.6427], ["N", 0.971, 0.8836, 0.5999], ["O", 0.0421, 0.9523, 0.821], ["O", 0.6048, 0.8535, 0.3037], ["O", 0.8424, 0.3807, 0.2548], ["B", 0.0239, 0.5012, 0.4891], ["O", 0.8491, 0.3843, 0.8548], ["O", 0.4699, 0.1235, 0.3542], ["N", 0.7133, 0.3612, 0.7043], ["B", 0.7626, 0.2673, 0.7037], ["B", 0.9481, 0.4229, 0.8223], ["B", 0.597, 0.9574, 0.2827], ["B", 0.2975, 0.8078, 0.6708], ["B", 0.357, 0.1804, 0.7005], ["O", 0.5692, 0.6808, 0.8862], ["B", 0.2701, 0.822, 0.5362], ["O", 0.5653, 0.8521, 0.5891], ["B", 0.8054, 0.0318, 0.2421], ["O", 0.1473, 0.7874, 0.5554], ["B", 0.0305, 0.6756, 0.8332], ["B", 0.684, 0.0648, 0.8496], ["B", 0.8897, 0.0125, 0.3713], ["B", 0.2393, 0.8744, 0.8664], ["O", 0.2693, 0.7727, 0.4915], ["B", 0.5651, 0.2004, 0.479], ["O", 0.9364, 0.7086, 0.8208], ["O", 0.7257, 0.7816, 0.6002], ["O", 0.7569, 0.7655, 0.4788], ["B", 0.137, 0.5988, 0.7762], ["N", 0.9528, 0.6878, 0.2273], ["B", 0.6952, 0.6339, 0.7069], ["B", 0.4516, 0.9146, 0.8342], ["B", 0.6372, 0.4495, 0.477], ["O", 0.1282, 0.7488, 0.8654], ["O", 0.7271, 0.6845, 0.2227], ["B", 0.9742, 0.8899, 0.5483], ["B", 0.698, 0.7904, 0.2191], ["N", 0.4021, 0.9087, 0.5569], ["O", 0.5413, 0.5676, 0.3068], ["B", 0.4498, 0.8605, 0.5953], ["B", 0.3836, 0.5045, 0.5831], ["O", 0.012, 0.7696, 0.6627], ["O", 0.6883, 0.036, 0.2497], ["B", 0.0432, 0.1251, 0.5543], ["N", 0.1371, 0.2563, 0.2959], ["B", 0.0294, 0.71, 0.5292], ["O", 0.4707, 0.1611, 0.2721], ["O", 0.8177, 0.0794, 0.365], ["N", 0.1418, 0.6245, 0.2177], ["O", 0.7557, 0.56, 0.4925], ["O", 0.4708, 0.6819, 0.3585], ["O", 0.344, 0.8911, 0.7094], ["B", 0.4367, 0.575, 0.3291], ["O", 0.6322, 0.3319, 0.4904], ["B", 0.3237, 0.3107, 0.8493], ["B", 0.3274, 0.8494, 0.7555], ["O", 0.5778, 0.937, 0.8441], ["B", 0.5041, 0.2905, 0.2748], ["O", 0.6136, 0.3988, 0.298], ["B", 0.035, 0.3673, 0.4556], ["B", 0.903, 0.1992, 0.821], ["O", 0.1986, 0.2503, 0.3786], ["O", 0.6547, 0.3613, 0.886], ["B", 0.0653, 0.875, 0.6311], ["N", 0.1394, 0.5047, 0.4656], ["B", 0.7989, 0.8379, 0.4403], ["B", 0.7168, 0.2984, 0.8669], ["N", 0.2293, 0.4626, 0.2454], ["O", 0.4095, 0.35, 0.8857], ["N", 0.9792, 0.3248, 0.8002], ["B", 0.0405, 0.6685, 0.6679], ["O", 0.5049, 0.8986, 0.4821], ["O", 0.2137, 0.7342, 0.769], ["O", 0.803, 0.9168, 0.2268], ["O", 0.2405, 0.156, 0.7218], ["O", 0.0694, 0.4378, 0.6401], ["O", 0.3776, 0.3871, 0.5682], ["B", 0.3878, 0.778, 0.477], ["B", 0.5236, 0.6717, 0.738], ["N", 0.9332, 0.5296, 0.6733], ["N", 0.1557, 0.4995, 0.7499], ["B", 0.7933, 0.4926, 0.6849], ["B", 0.8169, 0.6936, 0.4969], ["B", 0.9659, 0.4223, 0.6678], ["O", 0.9944, 0.1378, 0.5968], ["O", 0.3884, 0.8215, 0.6376], ["N", 0.8191, 0.0954, 0.8442], ["O", 0.421, 0.9277, 0.7879], ["O", 0.9218, 0.1446, 0.2529], ["B", 0.0444, 0.6494, 0.2229], ["B", 0.5924, 0.2375, 0.7185], ["B", 0.6915, 0.0407, 0.3808], ["O", 0.1717, 0.6966, 0.6677], ["O", 0.4646, 0.2052, 0.7281], ["B", 0.1421, 0.1921, 0.7166], ["O", 0.8652, 0.9663, 0.6533], ["N", 0.0313, 0.5603, 0.8101], ["O", 0.9982, 0.5864, 0.5128], ["O", 0.5895, 0.9078, 0.3838], ["O", 0.9266, 0.3651, 0.4785], ["O", 0.5587, 0.113, 0.5136], ["B", 0.4223, 0.4463, 0.4426], ["O", 0.2779, 0.4924, 0.6783], ["H", 0.5072, 0.6669, 0.2046], ["H", 0.7894, 0.3855, 0.2804], ["H", 0.2069, 0.192, 0.2203], ["H", 0.8454, 0.299, 0.2598], ["H", 0.5091, 0.7168, 0.8864], ["H", 0.65, 0.7505, 0.8712], ["H", 0.5604, 0.3033, 0.893], ["H", 0.4653, 0.4477, 0.8879]]}, "definitions": "The barrier for holes is the channel's valence edge less the insulator's, and that for electrons is the insulator's conduction edge less the channel's. By our own rule, the glass's valence edge passes over one filled level for every 20 anions, which in oxides usually puts it 0.2 to 0.7 eV under the highest, and with nitrogen can put it further. Its conduction edge passes over up to as many empty levels that are spread over fewer than ten atoms.", "run_times": ["r²SCAN and HSE06 on the channel in our DFT code, 2 runs (3 to 12 atoms): 10 to 58 s each on 16 vCPUs (AMD EPYC).", "melt, quench and vibrations of the glass with PET-MAD, 6 runs (137 atoms): 1,628 to 3,449 s each on 4 vCPUs (AMD EPYC, Intel Xeon).", "r²SCAN relaxation of the glass in our DFT code, 6 runs (137 atoms): 357 to 791 s each on 16 vCPUs (AMD EPYC, Intel Xeon).", "levels of the glass in our DFT code, once with HSE06 and twice with dielectric-dependent PBE0, 6 runs (137 atoms): 206 to 301 s each on 16 vCPUs (AMD EPYC).", "melt and quench of the film with PET-MAD, 16 runs (170 atoms): 2,036 to 6,498 s each on 4 vCPUs (AMD EPYC, Intel Xeon).", "relaxation of the sheet on the film with PET-MAD and D3, 16 runs (206 atoms): 356 to 1,137 s each on 4 vCPUs (AMD EPYC, Intel Xeon).", "r²SCAN+rVV10 relaxation of the stack in our DFT code, 16 runs (206 atoms): 74 to 151 s each on 16 vCPUs (AMD EPYC, Intel Xeon)."]}